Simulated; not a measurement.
{"formula": "VRh2Pd", "space_group": "P4/mmm", "property": "Bader charges", "method": {"name": "r²SCAN, with Bader's analysis of the density", "program": "our DFT code", "known_error": "In our tests on over 100 crystals, our DFT code's and VASP's mean charges of an element differed by 0.01 e in the median, and by about 0.3 e at most, in perchlorates, where our DFT code's match a calculation with all the electrons."}, "notes": ["A Bader charge is not an oxidation state: in a salt it's usually smaller, and in an alloy it also counts how the atoms share the space.", "Our own script averages the atoms' charges, and gives any maximum of the density on a bond between two like atoms of a non-metal or metalloid to those atoms.", "Electrons between the atoms, as in an electride, count as an atom's unless the density has a maximum there.", "The remaining notes are on the crystal's structure and ground state.", "r²SCAN can give a metal moments that are too large, or that the real one lacks, and can choose the wrong order."], "values": {"mean_charges_e": {"V": 1.28, "Rh": -0.43, "Pd": -0.43}, "mean_basin_volumes_Å3": {"V": 9.4, "Rh": 15.3, "Pd": 14.9}}, "structure": {"cell": {"a": 3.849, "c": 3.716}, "sites": [["V", "1a", 0, 0, 0], ["Rh", "2e", 0, 0.5, 0.5], ["Pd", "1c", 0.5, 0.5, 0]], "relaxed_in": "r²SCAN", "starting_structure": "a calculated one from the Alexandria database"}, "ground_state": {"method": "r²SCAN", "program": "our DFT code", "energy_above_hull_meV_per_atom": 76, "magnetic_order": "antiferromagnetic"}, "run_times": {"this_property": ["Our DFT code, r²SCAN single point with Bader charges (8 atoms, 2,025 k-points, spin-polarised): 64 s on 16 vCPUs (AMD EPYC)."]}}